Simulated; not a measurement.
{"material": "amorphous Al₈₀Si₁₂B₈ oxynitride with 27% N", "nominal_atomic_percent": {"Al": 33.69, "B": 3.37, "N": 15.63, "O": 42.26, "Si": 5.05}, "how_its_cells_were_made": "The learned potential PET-MAD-S 1.6 cooled 6 melts of about 101 atoms (starting temperature 3500 to 4000 K) at 96 to 110 K/ps, with its pressure corrected to DFT's, to 45% of their starting temperature, and then to 300 K in a few ps. VASP, in r²SCAN+rVV10 without spin, then relaxed each glass's atoms and volume at 0 K. Springs kept the hot anions from pairing. So fast a quench leaves more disorder than a real glass has, and the composition may really crystallise or unmix.", "caution": "Some of these results are doubtful; see the notes after them.", "cells": 6, "density": {"method": "The volume that VASP's r²SCAN+rVV10 gave after the learned potential's quench.", "known_error": "It was 4% from the measured density (root mean square) in 45 oxide glasses and dense films.", "g_per_cm3": 3.04}, "thermal_conductivity": {"method": "Calculated by the harmonic theory of Allen and Feldman, in r²SCAN+rVV10 without spin, by our plane-wave PAW DFT code. That relaxed each cell's atoms again at its volume, to 0.003 eV/Å, and found its force constants by perturbation theory, at 500 eV and Γ. They were interpolated to 4×4×4 wavevectors, with the long-ranged forces of the Born charges. A mode's diffusivity sums its couplings to the others by the heat flux, and we gave that sum's delta function a Gaussian's standard deviation of 1.6 meV, which is four spacings of the lower half of the modes. The modes have Bose–Einstein statistics, and the structure is frozen at every temperature. Anharmonicity, the long free paths of sound waves, any electrons' heat and a film's interfaces are left out.", "known_error": "It usually reads low, and it failed its check on films. For about 55 bulk oxide glasses at room temperature, it gave a median 0.8 of the measured value, and 0.65 to 1.1 for eight in ten. About a quarter of those were measured as diffusivities, which we multiplied by our own heat capacities. For 19 oxide and nitride films the median was 0.8 too, but that range was 0.5 to 1.6, and it predicted the changes between one laboratory's films no better than assuming none. In–Zn and In–Ga–Zn oxides read 0.45 to 0.75, and no oxide of Hf or Zr could be checked. Other temperatures are nearly unchecked, and the cold values can be much lower still, as Si₃N₄'s was at 100 K.", "numerical_tests": "In tests on three to fourteen oxide cells each, other k-points, a higher cutoff or HSE06 moved the value at 300 K by under 2%. Twice the atoms moved Al₂O₃'s by 2%, and SiO₂'s by −1 ± 8%. VASP's force constants, with our own sum, agreed within 3% in two cells.", "cautions": ["Some of these results are doubtful; see the notes after them."], "at_300_k_w_per_m_k": 1.41, "its_standard_error_over_the_cells": 0.02, "by_cell_at_300_k_w_per_m_k": {"1": 1.36, "2": 1.51, "3": 1.41, "4": 1.42, "5": 1.36, "6": 1.38}, "thermal_diffusivity_at_300_k_mm2_per_s": 0.598, "by_temperature_w_per_m_k": {"100 K": 0.541, "150 K": 0.856, "200 K": 1.1, "250 K": 1.28, "300 K": 1.41, "400 K": 1.58, "500 K": 1.68, "600 K": 1.74}, "notes_on_the_results": {"cautions": ["In cells 4, 5 and 6, halving or doubling the Gaussian changes the value at 100 K by 11 to 12%."]}}, "minimum_thermal_conductivity": {"method": "Cahill and Pohl's formula, for comparison, with the speeds of sound from Voigt's averages of VASP's r²SCAN+rVV10 elastic constants. For those a learned potential proposed how the ions follow a strain.", "known_error": "For about 75 oxides and nitrides, the value at 300 K was a median 1.0 times the measured one, and 0.7 to 1.6 for eight in ten. Such cells' Young's moduli average about a fifth under the measured ones, so the speeds are probably a tenth low.", "longitudinal_and_transverse_speeds_km_per_s": [8.31, 4.59], "at_300_k_w_per_m_k": 1.5, "at_high_temperature_w_per_m_k": 2.0}, "thermodynamics": {"method": "Our harmonic sums over the same r²SCAN+rVV10 modes of our DFT code, at constant volume.", "known_error": "They weren't checked against measurements. They leave out anharmonicity, expansion, the glass transition and the configurational entropy.", "heat_capacity_j_per_g_k": {"100 K": 0.213, "150 K": 0.383, "200 K": 0.538, "250 K": 0.669, "300 K": 0.774, "400 K": 0.925, "500 K": 1.02, "600 K": 1.08}, "vibrational_entropy_at_300_k_j_per_k_and_mole_of_atoms": 12.4, "zero_point_energy_mev_per_atom": 97.4}, "vibrations": {"method": "Our sums over the same harmonic r²SCAN+rVV10 modes and Allen–Feldman diffusivities of our DFT code, with the cells pooled. A participation ratio is 1 where all atoms share a mode's energy equally.", "known_error": "They weren't checked against measurements. In four cells of various glasses, VASP's wavenumbers agreed within about 5 cm⁻¹ (root mean square). So small a cell describes the lowest band poorly, and overstates a localised mode's participation ratio.", "columns": ["per cent of the modes", "their mean diffusivity in mm²/s", "per cent of the conductivity at 300 K", "their mean participation ratio at Γ", "per cent of the infrared intensity at Γ, by the Born charges of every cell"], "by_wavenumber_per_cm": {"0 to 100": [2.0, 1.51, 8.2, 0.27, 0.4], "100 to 200": [9.6, 0.86, 21.3, 0.48, 1.5], "200 to 300": [13.5, 0.717, 23.4, 0.48, 3.0], "300 to 400": [13.9, 0.629, 18.9, 0.47, 6.5], "400 to 500": [11.7, 0.526, 11.6, 0.47, 8.8], "500 to 600": [11.5, 0.417, 7.6, 0.43, 12.9], "600 to 700": [10.9, 0.306, 4.3, 0.36, 19.0], "700 to 800": [9.7, 0.26, 2.6, 0.29, 17.9], "800 to 900": [7.6, 0.236, 1.4, 0.21, 11.2], "900 to 1000": [4.6, 0.194, 0.6, 0.12, 6.6], "1000 to 1100": [2.7, 0.14, 0.2, 0.07, 4.0], "1100 to 1200": [0.9, 0.109, 0.0, 0.04, 2.3], "1200 to 1300": [0.6, 0.049, 0.0, 0.02, 1.9], "1300 to 1400": [0.4, 0.098, 0.0, 0.03, 1.9], "1400 to 1500": [0.2, 0.028, 0.0, 0.02, 1.0], "1500 to 1600": [0.1, 0.109, 0.0, 0.02, 0.4], "1600 to 1700": [0.1, 0.057, 0.0, 0.02, 0.4], "1800 to 1900": [0.1, 0.021, 0.0, 0.02, 0.3]}}, "dielectric_response": {"method": "Perturbation theory in r²SCAN+rVV10 by our DFT code, on a shifted 2×2×2 mesh, with the ions' part from the harmonic modes at Γ. One soft mode can dominate that part in a cell, so these are medians over every cell.", "known_error": "These weren't themselves checked against measurements. In 356 oxide cells both constants were a median 2% above those of a method in VASP, whose static constant erred by about 25% against measured oxides. That one was 1.6 to 1.8 times too high for five of nine films with much La or Zr, and only 0.4 to 0.6 of the four highest measured constants, those of Nb₂O₅, SrTa₂O₆, LaLuO₃ and a bismuth borate.", "electronic_dielectric_constant": 3.13, "static_dielectric_constant": 8.74, "mean_born_charges_e": {"Al": 2.74, "B": 2.02, "N": -2.19, "O": -1.91, "Si": 3.05}}, "notes_on_the_results": {"caution": ["In these cells, as last relaxed in r²SCAN+rVV10 by our DFT code, boron has only two neighbours within 2 Å at 2 of 20 sites. The learned potential's fast quench often leaves such atoms, which a real glass needn't have. In r²SCAN+rVV10, cells with them typically have a harmonic mode at 1,800 to 2,100 cm⁻¹, which cells without them lack."]}, "run_times": ["r²SCAN+rVV10 relaxation, perturbation theory with a field and Allen–Feldman sums in our DFT code, 6 runs (100 to 102 atoms): 221 to 633 s each on 16 vCPUs (AMD EPYC)."]}